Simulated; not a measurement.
{"formula": "K2TcBr2Cl4", "space_group": "C2/m", "property": "refractive index and optical absorption", "method": {"name": "r²SCAN+rVV10 by independent particles, moved to HSE06's gap, without excitons, local fields, phonons or spin–orbit coupling", "program": "dft", "known_error": "We have no test on magnets, and in our tests on 54 other crystals with direct gaps over 1.2 eV, it missed the refractive index measured below the gap by 3% on average."}, "notes": ["In a magnet one shift for all transitions is crude, and those within an ion's own shell, which colour many such crystals, are missing.", "The onsets share the error of HSE06's gap. In our one test on a magnet of a 4d or 5d metal HSE06's gap was about 2 eV wider than the measured one, and in 44 magnetic insulators of 3d metals it missed by 0.7 eV on average.", "The remaining notes are on the crystal's structure and ground state.", "Without a U, the gap in r²SCAN+rVV10 of a compound with moments on an open d shell can be several times too narrow.", "r²SCAN+rVV10 can choose the wrong magnetic order, or give one to a crystal that really has none."], "values": {"refractive_index_at_long_wavelengths": 1.95, "electronic_permittivity": 3.79, "refractive_index_at_589_nm": 2.04, "refractive_index_at_589_nm_by_polarisation": {"at 8° from c": 1.99, "along b": 1.99, "nearly perpendicular to the bc plane": 2.13}, "birefringence_at_long_wavelengths": 0.098, "birefringence_at_589_nm": 0.133, "abbe_number": 12, "onset_of_direct_absorption_at_1_per_μm_eV": 3.28, "onset_above_band_gap_eV": 0.15, "onset_of_direct_absorption_at_10_per_μm_eV": 3.32, "direct_absorption_at_589_nm_per_μm": 0, "efficiency_of_an_ideal_solar_cell_0.5_μm_thick_by_direct_absorption_percent": 2.2}, "structure": {"cell": {"a": 12.215, "b": 6.951, "c": 7.034, "beta": 124.98}, "sites": [["K", "4i", 0.2491, 0, 0.7685], ["Tc", "2a", 0, 0, 0], ["Br", "4i", 0.2493, 0, 0.2958], ["Cl", "8j", 0.0228, 0.2394, 0.7871]], "relaxed_in": "r²SCAN+rVV10", "starting_structure": "a calculated one from the Alexandria database"}, "ground_state": {"method": "r²SCAN+rVV10", "program": "dft", "energy_above_hull_meV_per_atom": 4, "magnetic_order": "antiferromagnetic"}, "notes_on_the_results": {"notes": ["Every transition is moved up by 1.08 eV, which makes the least direct gap 3.14 eV, as in HSE06. That is also its band gap.", "The transition across r²SCAN+rVV10's least direct gap is forbidden or nearly so: its Kane energy 2|p|²/m is under 0.01 eV. The first transition at that point whose mean Kane energy is 1 eV or more lies 1.92 eV higher.", "The polarisations' onsets lie close together: their spread, from where one reaches 1 per μm to where all do, is 0.01 eV.", "Up to 10 eV, the mean ε₂, smoothed by 0.1 eV, has 6 peaks, of which the lowest in energy and the most prominent are 2.0 at 3.4 eV, 3.8 at 4.9 eV, 3.0 at 6.7 eV and 2.5 at 7.5 eV.", "Sunlight (AM1.5G) offers 1.2 mA/cm² above the band gap of 3.14 eV, of which a film 500 nm thick on a mirror, with no reflection at its front, absorbs 0.8. With only the radiative loss of a perfect absorber with that gap, a film's efficiency would be 2.2%."]}, "run_times": {"this_property": ["HSE06 single point with band energies (18 atoms, 18 k-points, bands at 7 k-points, spin-polarised): 54 s on 16 vCPUs (Intel Xeon).", "r²SCAN+rVV10 single point with independent-particle optics (18 atoms, 90 k-points, 45-point k-mesh for the optics, 173 bands, k·p interpolation between the k-points, spin-polarised): 1.7 min on 16 vCPUs (Intel Xeon).", "r²SCAN+rVV10 single point with independent-particle optics (18 atoms, 90 k-points, 1 k-point for the optics, 43 empty bands, spin-polarised): 23 s on 16 vCPUs (AMD EPYC).", "Together these used 47 vCPU-minutes."]}}